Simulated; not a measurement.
{"fragment": "CH2CCCHCHCH", "formula": "C6H5", "face": "IrAl(110)", "about": "Part of a network of reactions for the thermal atomic layer deposition of IrAl on itself. The slab was cut from the crystal at rev-vdW-DF2's lattice (a = 3.006 Å), and is 6.5 Å thick, with its lowest 50% of atoms held and Al and Ir outermost. In rev-vdW-DF2 it had the lowest surface energy, by only 1 to 3%, of 8 endings of 5 low-index faces that aren't polar, each in its smallest cell, at chemical potentials midway between those of the film's equilibria with its two neighbouring solids. In rev-vdW-DF2's tests of this slab with Cl, CO and an adatom, a finer k-mesh than the energies' moved an energy of adsorption by up to 0.04 eV (2.2%), a wider cell (where the site was the same) by 0.02 eV (1.0%), and more held layers by 0.08 eV (4.1%), where the percentages are of those energies' mean size.", "method": "Plane-wave PAW DFT. rev-vdW-DF2 made the structures and vibrations, from starts that learned potentials proposed, and r²SCAN+rVV10, optB88-vdW and RPBE are single points on those structures. optB88-vdW is close kin to rev-vdW-DF2, so their agreement shows little, and RPBE has no dispersion, so it binds large fragments too weakly. A star marks what is adsorbed. Each fragment is alone in its cell on a clean face, where a film that grows is crowded and rough. Energies are electronic, with no zero-point energy unless they say so. The slab is Al32Ir32, with its lowest 32 atoms held, in a cell of 1.02 nm² by 22.5 Å, with a dipole correction. Its k-mesh is 2×2 shifted for structures and 3×3 for energies, which are extrapolated from a Gaussian smearing of 0.2 eV. Each energy had a search for lower electronic states. rev-vdW-DF2's also tested for a magnet, and the other methods have spin only where it found one. Free molecules and solids were relaxed in rev-vdW-DF2 too, in cells and meshes of their own, and each method has one cutoff for them and the slab. Atoms count as bonded within 1.22 times the sum of their covalent radii plus 0.1 Å, and hollows of different stacking aren't told apart. Wavenumbers are with the slab held still, so by the reduced mass the stretch of a bond to one of its atoms is too low, by up to about half where that atom is much the lighter.", "search": "The learned potential PET-MAD relaxed 112 starts, which were made by docking it at random sites. It then tried 96 changes to the lowest. Another learned potential relaxed 144 more starts. DFT relaxed 5 of the proposed structures.", "known_errors": ["Against 9 binding energies of H, O and small molecules on Ru, Rh and Ir, derived from measurements, the mean absolute error was 0.33 eV (29% of the mean size) in rev-vdW-DF2, 0.49 (43%) in r²SCAN+rVV10, 0.33 (29%) in optB88-vdW and 0.29 (25%) in RPBE. In rev-vdW-DF2, all of them were too strong. RPBE's error is mostly that of NH₃ and two alkanes, which it binds too weakly or not at all. In rev-vdW-DF2, 7 differences between them of over 0.2 eV (0.61 on average) were 25% off, and 100% had the right sign. So rev-vdW-DF2 missed our pass mark (0.2 eV and 25%, with differences under 50% off and 85% right in sign). Trends between faces are barely tested. No measured case had a halogen, a precursor or a large ligand, or was on Mo or a compound.", "A random 75 early fragments were searched again, about three times as hard and from another seed. In rev-vdW-DF2 that found a state over 0.1 eV lower (3% of a mean formation energy) in 6 of them, by at most 0.8 eV. The larger ones among them had had about 50 to 65 starts on PET-MAD, where later ones have 112."], "first_starts_that_became_something_else_on_PET-MAD": {"cyclo[C(CH2)CCHCHCH]*": 4, "CH2CCCHCCH* + H*": 1}, "formation_energy_eV": {"reaction": "6 CH4(g) → CH2CCCHCHCH* + 9.5 H2(g)", "rev-vdW-DF2": 6.5, "r²SCAN+rVV10": 7.09, "optB88-vdW": 6.65, "RPBE": 8.4, "range": "1.90 eV, 27% of their mean size (0.59 eV without RPBE)", "signs": "agree"}, "in_rev-vdW-DF2": {"bonded": "C to 1 Ir (×3); C to 2 Al and 1 Ir (×2)", "bonds_to_the_slab_Å": {"C1–Ir(s)": [2.06], "C5–Ir(s)": [2.25], "C7–Ir(s)": [2.06], "C7–Al(s)": [2.32, 2.36], "C8–Ir(s)": [2.08], "C8–Al(s)": [2.32, 2.36], "C9–Ir(s)": [2.21]}, "own_bonds_Å": {"C1–C3": 1.36, "C3–C5": 1.47, "C5–C7": 1.44, "C7–C8": 1.36, "C8–C9": 1.43}, "bader_charge_e": -1.11, "bader_charges_e": {"C1": -0.21, "C3": -0.05, "C5": -0.04, "C7": -0.46, "C8": -0.49, "C9": -0.06}, "work_function_eV": {"clean": 5.22, "with_it": 4.46}, "d_band_centre_of_the_bonded_atoms_when_clean_eV": -1.69, "largest_move_of_a_slab_atom_Å": 0.21, "wavenumbers_cm-1": "95 155 194 252 282 319 341 355 406 434 504 631 685 707 725 807 887 908 910 963 990 1139 1154 1272 1296 1390 1480 1637 2994 3013 3017 3029 3095", "poses_and_their_eV_above_it_on_the_structures_mesh": [["C to 1 Ir (×3); C to 2 Al and 1 Ir (×2)", 0.0], ["C to 1 Ir (×3); C to 1 Al and 1 Ir", 0.17], ["C to 1 Al and 1 Ir; C to 1 Ir (×3); C to 2 Al and 1 Ir (×2)", 0.39], ["C to 1 Ir (×2); C to 1 Al and 1 Ir", 0.48], ["C to 1 Ir (×3)", 0.5]], "structure_Å": "C1 0.00 0.00 1.93; H2 0.36 0.84 2.53; C3 -0.64 -0.98 2.63; H4 -0.81 -0.84 3.70; C5 -1.13 -2.26 2.09; H6 -1.92 -2.77 2.65; C7 -0.22 -3.10 1.35; C8 0.88 -3.89 1.37; C9 1.91 -4.59 2.07; H10 1.64 -5.52 2.58; H11 2.70 -4.00 2.54; Ir(s) 0.30 0.13 -0.11; Ir(s) -1.41 -2.32 -0.14; Al(s) 1.30 -2.20 -0.15; Al(s) -0.65 -4.89 -0.12; Ir(s) 2.04 -4.75 -0.13"}, "run_times": ["a search for a fragment's poses with the learned potential PET-MAD (75 atoms): 560 s on 16 vCPUs (Intel Xeon).", "relaxations with a learned potential, and not DFT (75 atoms): 18 s on one shared H100.", "rev-vdW-DF2 relaxation of a slab, 6 runs (64 to 75 atoms): 18 to 175 s each on 16 vCPUs (AMD EPYC, Intel Xeon).", "rev-vdW-DF2 single point on a slab, with a search for lower electronic states, 3 runs (64 to 75 atoms): 18 to 186 s each on 16 vCPUs (AMD EPYC).", "r²SCAN+rVV10 single point on a slab, with a search for lower electronic states, 2 runs (64 to 75 atoms): 67 to 87 s each on 16 vCPUs (AMD EPYC).", "optB88-vdW single point on a slab, with a search for lower electronic states, 2 runs (64 to 75 atoms): 24 to 62 s each on 16 vCPUs (AMD EPYC, Intel Xeon).", "RPBE single point on a slab, with a search for lower electronic states, 2 runs (64 to 75 atoms): 18 to 52 s each on 16 vCPUs (AMD EPYC, Intel Xeon).", "rev-vdW-DF2 force constants of an adsorbate by finite differences in the DFT code, 2 runs (75 atoms): 658 to 725 s each on 16 vCPUs (Intel Xeon)."]}